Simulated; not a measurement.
{"material": "amorphous Ga₀.₆Ge₀.₄O₁.₇ on 4H-SiC", "family": "amorphous insulators on GaN and silicon carbide", "design": {"channel": "4H-SiC", "host": "Ga", "guest": "Ge", "share": 0.4, "nitrogen": 0}, "what": "one cell of amorphous Ga₀.₆Ge₀.₄O₁.₇", "formula": "Ga26Ge17O73", "method": "Quenched from the melt with the learned potential PET-MAD, which also gave the vibrations, and relaxed with its cell in r²SCAN (our DFT code). The gap with vibrations is from one snapshot, so its difference from the gap at rest is noisy. A gap is at Γ. It passes over one filled level for every 20 anions, and up to as many empty ones that are spread over fewer than ten atoms. The optical permittivity is from r²SCAN in VASP.", "check_against_measurements": {"summary": "Barriers for holes were compared with 18 photoemission values from three groups, mostly of simple oxides on GaN. A change of insulator within one group's values was 0.63 eV off, against 1.03 eV for predicting no change, but among the metal oxides alone it was hardly better than predicting no change. Barriers for electrons failed the same check (1.6 eV off, no better than no change), and oxynitrides, the interface's own dipole and the other properties are unchecked.", "properties": {"barrier for holes": {"bar": "missed, with an error in a change of 0.63 eV, where 0.5 was allowed and predicting no change gives 1.03", "least_change_taken_as_resolved": "0.65 eV"}}, "failed": {"barrier for electrons": "an error in a change of 1.63 eV, against a bar of 0.50 and 1.60 for predicting no change"}}, "known_limit": "Against 12 measured cases on GaN and SiC, ten of this method's conduction edges were within about 0.8 eV, as often high as low. MgO's was about 3 eV too low, and that of an oxide of Al and Ti 1.5 eV too high. So a change in the barrier for electrons between insulators was no better than predicting none.", "caveats": ["By our own rule, a cell is partly crystallised if its cations' strongest Bragg peak is over half a perfect crystal's. Glassy ones have 0.15 to 0.4 of it, and some lie between.", "The hybrid's gaps of these glasses can miss those of real films by about 2 eV either way. Silica's is 9.9 eV against a measured 8.9 (Afanas'ev and Stesmans, 2000), and MgO's barriers on GaN are 2.3 eV for holes and 0.1 for electrons, against a measured 1.2 and 2.8 (Supardan and colleagues, 2019)."], "quench_ps": 15.0, "partly_crystallised": false, "density_g_cm3": 4.212, "optical_permittivity_zz": 2.82, "gap_ev": {"r2scan": 3.011, "hse06": 4.187, "dielectric_dependent_pbe0": 6.023, "dielectric_dependent_pbe0_with_vibrations": 5.892}, "cations": {"Ga": {"anions_around": 4.5, "median_bond_angstrom": 1.879}, "Ge": {"anions_around": 4.412, "median_bond_angstrom": 1.787}}, "largest_force_left_ev_angstrom": 0.05, "structure_from_learned_potential": {"lattice_angstrom": [[11.846, 0.0, 0.0], [0.0, 11.846, 0.0], [0.0, 0.0, 11.846]], "sites_fractional": [["Ga", 0.2988, 0.459, 0.1909], ["O", 0.9974, 0.4844, 0.4125], ["O", 0.1425, 0.4614, 0.2257], ["O", 0.3839, 0.224, 0.4812], ["O", 0.1421, 0.2048, 0.1574], ["O", 0.0211, 0.8402, 0.4132], ["Ga", 0.8064, 0.3277, 0.1876], ["Ga", 0.2715, 0.5778, 0.5491], ["O", 0.0968, 0.3944, 0.011], ["Ge", 0.1162, 0.1336, 0.4196], ["O", 0.2478, 0.4509, 0.453], ["O", 0.4409, 0.2728, 0.7144], ["Ge", 0.9006, 0.3019, 0.7471], ["Ge", 0.4212, 0.5698, 0.7853], ["O", 0.608, 0.1043, 0.5658], ["O", 0.3094, 0.4761, 0.0389], ["O", 0.5486, 0.719, 0.3412], ["Ge", 0.0237, 0.672, 0.0618], ["O", 0.8869, 0.8635, 0.6216], ["O", 0.2816, 0.3796, 0.8526], ["Ga", 0.9643, 0.959, 0.5162], ["Ga", 0.1206, 0.0547, 0.1178], ["O", 0.0764, 0.0909, 0.5574], ["O", 0.2538, 0.8647, 0.4192], ["Ga", 0.1067, 0.1695, 0.6874], ["Ga", 0.19, 0.5046, 0.9311], ["O", 0.6327, 0.9191, 0.1813], ["O", 0.6226, 0.485, 0.6963], ["O", 0.9776, 0.8136, 0.0655], ["O", 0.7772, 0.2503, 0.4353], ["O", 0.1604, 0.6588, 0.434], ["O", 0.8643, 0.3764, 0.8698], ["O", 0.1911, 0.2948, 0.6435], ["O", 0.4995, 0.3759, 0.1012], ["Ga", 0.2781, 0.983, 0.7938], ["Ge", 0.5229, 0.1915, 0.4525], ["O", 0.3777, 0.5752, 0.2469], ["O", 0.3868, 0.6577, 0.463], ["O", 0.5707, 0.2709, 0.325], ["Ga", 0.3148, 0.1896, 0.1377], ["Ga", 0.2582, 0.957, 0.2813], ["O", 0.053, 0.4951, 0.8435], ["Ge", 0.5892, 0.9621, 0.5192], ["O", 0.6295, 0.9016, 0.6685], ["O", 0.2829, 0.6117, 0.8324], ["O", 0.5911, 0.3057, 0.5335], ["Ge", 0.4698, 0.5892, 0.3577], ["Ga", 0.6657, 0.3806, 0.4088], ["O", 0.9182, 0.5833, 0.0128], ["O", 0.7656, 0.0814, 0.2747], ["Ga", 0.517, 0.9974, 0.24], ["Ga", 0.69, 0.7265, 0.4019], ["Ga", 0.513, 0.3901, 0.6415], ["Ge", 0.3001, 0.2805, 0.7465], ["O", 0.1291, 0.2803, 0.4243], ["Ga", 0.752, 0.1767, 0.5718], ["O", 0.5328, 0.0456, 0.3922], ["O", 0.7728, 0.2472, 0.7013], ["Ge", 0.9393, 0.9327, 0.9798], ["Ga", 0.0957, 0.4031, 0.5343], ["Ga", 0.202, 0.7272, 0.7675], ["O", 0.3915, 0.5023, 0.6516], ["Ga", 0.4875, 0.8348, 0.7009], ["O", 0.1541, 0.6433, 0.0107], ["O", 0.2395, 0.1312, 0.7708], ["O", 0.2499, 0.7309, 0.6162], ["O", 0.36, 0.2368, 0.9965], ["O", 0.6951, 0.2475, 0.1229], ["O", 0.4922, 0.696, 0.7611], ["O", 0.3266, 0.313, 0.247], ["O", 0.9987, 0.0696, 0.3549], ["O", 0.9111, 0.9003, 0.8426], ["O", 0.0341, 0.684, 0.224], ["O", 0.7653, 0.4682, 0.5068], ["O", 0.1115, 0.9218, 0.2166], ["O", 0.8205, 0.6673, 0.3602], ["Ge", 0.8653, 0.1507, 0.3592], ["O", 0.8488, 0.0675, 0.5018], ["Ge", 0.7709, 0.9657, 0.1843], ["Ge", 0.1536, 0.7923, 0.5026], ["Ge", 0.9613, 0.4453, 0.9598], ["O", 0.0465, 0.0314, 0.9908], ["O", 0.2402, 0.0905, 0.3602], ["O", 0.9239, 0.2547, 0.264], ["Ge", 0.404, 0.3783, 0.9745], ["O", 0.685, 0.6823, 0.5652], ["O", 0.4184, 0.9443, 0.778], ["O", 0.7566, 0.436, 0.2886], ["O", 0.2754, 0.0356, 0.137], ["O", 0.8531, 0.5971, 0.6929], ["O", 0.0494, 0.7, 0.7559], ["O", 0.4035, 0.8953, 0.2767], ["O", 0.9162, 0.3812, 0.0969], ["O", 0.9679, 0.3873, 0.6415], ["Ga", 0.0025, 0.5509, 0.7082], ["Ga", 0.8503, 0.5206, 0.3852], ["O", 0.8604, 0.8704, 0.2552], ["O", 0.4761, 0.1346, 0.1725], ["Ge", 0.0004, 0.83, 0.2626], ["O", 0.4817, 0.4723, 0.8813], ["Ga", 0.0012, 0.8435, 0.7342], ["O", 0.0899, 0.8861, 0.6028], ["Ga", 0.4038, 0.8073, 0.4116], ["Ga", 0.7462, 0.8169, 0.6139], ["Ge", 0.7323, 0.5493, 0.6264], ["Ga", 0.0579, 0.3358, 0.1557], ["O", 0.1743, 0.8753, 0.8155], ["O", 0.9888, 0.1871, 0.7768], ["O", 0.8196, 0.9878, 0.0474], ["O", 0.1317, 0.53, 0.6189], ["Ga", 0.0962, 0.5687, 0.3278], ["O", 0.4654, 0.8773, 0.5391], ["O", 0.5453, 0.4848, 0.4185], ["Ge", 0.5593, 0.2607, 0.1713], ["Ga", 0.2891, 0.3115, 0.3994], ["O", 0.6986, 0.8766, 0.4603]]}, "structure_after_r2scan": {"lattice_angstrom": [[11.987, 0.141, 0.017], [0.141, 11.818, 0.136], [0.017, 0.136, 11.734]], "sites_fractional": [["Ga", 0.3009, 0.4581, 0.1926], ["O", 0.9967, 0.4862, 0.4105], ["O", 0.1452, 0.4617, 0.2245], ["O", 0.3835, 0.2161, 0.482], ["O", 0.1448, 0.206, 0.1539], ["O", 0.0187, 0.8257, 0.4036], ["Ga", 0.8122, 0.3204, 0.1887], ["Ga", 0.2694, 0.5746, 0.5436], ["O", 0.0991, 0.3982, 0.0085], ["Ge", 0.1119, 0.13, 0.4373], ["O", 0.2486, 0.4445, 0.454], ["O", 0.4418, 0.2711, 0.7205], ["Ge", 0.9003, 0.3045, 0.7516], ["Ge", 0.4182, 0.5719, 0.7825], ["O", 0.6062, 0.103, 0.5715], ["O", 0.3077, 0.4784, 0.0387], ["O", 0.5417, 0.7263, 0.339], ["Ge", 0.0227, 0.6738, 0.0558], ["O", 0.8829, 0.8498, 0.6157], ["O", 0.2824, 0.3847, 0.8519], ["Ga", 0.9531, 0.9434, 0.5021], ["Ga", 0.1252, 0.0583, 0.113], ["O", 0.0771, 0.0991, 0.5784], ["O", 0.2528, 0.8622, 0.4157], ["Ga", 0.1078, 0.1784, 0.7031], ["Ga", 0.1891, 0.5066, 0.9268], ["O", 0.6371, 0.9246, 0.1765], ["O", 0.6267, 0.4779, 0.6996], ["O", 0.9777, 0.8181, 0.0616], ["O", 0.7698, 0.2437, 0.442], ["O", 0.1676, 0.656, 0.423], ["O", 0.8626, 0.385, 0.8705], ["O", 0.1935, 0.2987, 0.6493], ["O", 0.4975, 0.3763, 0.1002], ["Ga", 0.2768, 0.9833, 0.7944], ["Ge", 0.5235, 0.1937, 0.455], ["O", 0.3813, 0.57, 0.2471], ["O", 0.3876, 0.6559, 0.4635], ["O", 0.5688, 0.2767, 0.3261], ["Ga", 0.3185, 0.1902, 0.1374], ["Ga", 0.2581, 0.9614, 0.2838], ["O", 0.0508, 0.4989, 0.8408], ["Ge", 0.5901, 0.9616, 0.52], ["O", 0.6307, 0.8958, 0.6698], ["O", 0.2809, 0.6133, 0.828], ["O", 0.5839, 0.3099, 0.5339], ["Ge", 0.4718, 0.5924, 0.3561], ["Ga", 0.6691, 0.379, 0.4102], ["O", 0.919, 0.5839, 0.0154], ["O", 0.7639, 0.0785, 0.2797], ["Ga", 0.5209, 0.9985, 0.2411], ["Ga", 0.6823, 0.7216, 0.3999], ["Ga", 0.5144, 0.3892, 0.6499], ["Ge", 0.3022, 0.2804, 0.7516], ["O", 0.1251, 0.2781, 0.4284], ["Ga", 0.7489, 0.1699, 0.5817], ["O", 0.5393, 0.0485, 0.3928], ["O", 0.7777, 0.2438, 0.7068], ["Ge", 0.9436, 0.9432, 0.9746], ["Ga", 0.0964, 0.4016, 0.536], ["Ga", 0.1968, 0.7288, 0.7628], ["O", 0.3935, 0.5032, 0.6497], ["Ga", 0.489, 0.8362, 0.7036], ["O", 0.1506, 0.648, 0.9996], ["O", 0.2421, 0.1352, 0.7834], ["O", 0.2425, 0.7279, 0.61], ["O", 0.3618, 0.2391, 0.9951], ["O", 0.6973, 0.2498, 0.1238], ["O", 0.4916, 0.6945, 0.7603], ["O", 0.324, 0.3092, 0.248], ["O", 0.9972, 0.0587, 0.3769], ["O", 0.9144, 0.9135, 0.8363], ["O", 0.0346, 0.6831, 0.2164], ["O", 0.771, 0.4612, 0.5085], ["O", 0.1119, 0.9259, 0.2141], ["O", 0.812, 0.6645, 0.3547], ["Ge", 0.8599, 0.1435, 0.368], ["O", 0.8412, 0.0585, 0.5094], ["Ge", 0.7729, 0.9702, 0.1819], ["Ge", 0.1503, 0.7882, 0.4937], ["Ge", 0.9621, 0.4472, 0.959], ["O", 0.0552, 0.0325, 0.9843], ["O", 0.2315, 0.0911, 0.3662], ["O", 0.9225, 0.2412, 0.2713], ["Ge", 0.4029, 0.3809, 0.9741], ["O", 0.6789, 0.6757, 0.5638], ["O", 0.416, 0.9428, 0.7809], ["O", 0.7628, 0.4296, 0.2882], ["O", 0.2781, 0.0377, 0.1373], ["O", 0.8493, 0.5973, 0.6903], ["O", 0.046, 0.7037, 0.7518], ["O", 0.4059, 0.9046, 0.2814], ["O", 0.9222, 0.3758, 0.0987], ["O", 0.9687, 0.3868, 0.6428], ["Ga", 0.9996, 0.5551, 0.7039], ["Ga", 0.8494, 0.5184, 0.3822], ["O", 0.864, 0.8741, 0.2538], ["O", 0.4796, 0.1377, 0.1732], ["Ge", 0.0027, 0.8306, 0.2505], ["O", 0.4801, 0.4725, 0.8792], ["Ga", 0.9986, 0.8488, 0.7269], ["O", 0.0817, 0.8871, 0.5884], ["Ga", 0.4049, 0.8093, 0.415], ["Ga", 0.7436, 0.8059, 0.6122], ["Ge", 0.7323, 0.5429, 0.6255], ["Ga", 0.0664, 0.3396, 0.1535], ["O", 0.1716, 0.8786, 0.8046], ["O", 0.9938, 0.1976, 0.797], ["O", 0.828, 0.0013, 0.0469], ["O", 0.127, 0.5323, 0.613], ["Ga", 0.0946, 0.5683, 0.325], ["O", 0.4655, 0.8802, 0.541], ["O", 0.5696, 0.5036, 0.4131], ["Ge", 0.5622, 0.2622, 0.1722], ["Ga", 0.2833, 0.3021, 0.4013], ["O", 0.6956, 0.8716, 0.4589]]}, "run_times": ["r²SCAN and HSE06 on the channel's crystal in our DFT code (8 atoms): 8 s on 16 vCPUs (Intel Xeon).", "melt, quench and vibrations of the glass with PET-MAD, 6 runs (116 atoms): 2,116 to 2,447 s each on 4 vCPUs (AMD EPYC).", "r²SCAN relaxation of the glass in our DFT code, 6 runs (116 atoms): 174 to 456 s each on 16 vCPUs (AMD EPYC, Intel Xeon).", "levels of the glass in our DFT code, once with HSE06 and twice with dielectric-dependent PBE0, 6 runs (116 atoms): 401 to 1,393 s each on 16 vCPUs (AMD EPYC).", "melt and quench of the insulator on the channel with PET-MAD, 10 runs (288 atoms): 1,016 to 2,213 s each on 16 vCPUs (AMD EPYC).", "r²SCAN relaxation of the stack in our DFT code, 10 runs (384 atoms): 258 to 813 s each on 16 vCPUs (Intel Xeon)."]}